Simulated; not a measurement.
{"formula": "PtO2", "space_group": "Pa-3", "property": "lattice thermal conductivity", "of": {"temperature_K": 300}, "method": {"name": "harmonic phonons by finite displacements in r²SCAN", "program": "Our DFT code for the forces and phonopy 4.13 for the interpolation, with our own scripts for the force constants and sums", "known_error": "In our tests of r²SCAN, 11 of 136 crystals with a measured structure had an imaginary mode, and in 7 crystals whose lowest mode was at 20i to 73i cm⁻¹, VASP's lay within 9 cm⁻¹ of it."}, "notes": ["The electrons are smeared by 0.15 eV, which weakens any anomaly that comes from the Fermi surface.", "In a metal an imaginary mode can depend on the functional: in our test on a compound without moments, one of about 70i cm⁻¹ in r²SCAN was a real 75 in PBEsol.", "The k-points can move a metal's low modes far: in our tests a denser mesh raised one by half in one metal, and made a large imaginary one real in another.", "The values leave out spin–orbit coupling.", "The remaining notes are on the crystal's structure and ground state.", "A real form can lie above another if it is made at high pressure or temperature. DFT can also misrank two forms, as r²SCAN puts rutile above anatase, and hcp Co above bcc."], "caution": "Some of these results are doubtful; see the notes after them.", "structure": {"cell": {"a": 4.919}, "sites": [["Pt", "4a", 0, 0, 0], ["O", "8c", 0.3443, 0.3443, 0.3443]], "relaxed_in": "r²SCAN", "starting_structure": "a calculated one from the Materials Project"}, "values": {"conductivity_W_per_m_K": null}, "ground_state": {"method": "r²SCAN", "program": "our DFT code", "energy_above_hull_meV_per_atom": 54, "magnetic_order": "none"}, "notes_on_the_results": {"notes": ["No conductivity was calculated, since the Boltzmann equation needs every phonon to be real.", "The imaginary modes weren't calculated again with more k-points, although too few can make one where the bands are steep.", "There are imaginary modes at 1 of the 4 wavevectors that were calculated. The lowest calculated mode is 97i cm⁻¹ at R. It has 100% of its kinetic energy on O. O moves furthest. So the crystal, as calculated, would distort at 0 K, unless zero-point motion prevents it. Heat can make such a structure stable, which harmonic phonons can't show.", "The remaining notes are on the crystal's structure and ground state.", "The crystal lies 54 meV per atom above another structure of this formula, a measured one (COD 1530633) in space group Pnnm.", "In r²SCAN, a gap as narrow as this crystal's is often half the real one, or less.", "Spin–orbit coupling takes the ground state's density of states at the Fermi level from 0.00 to 0.08 per eV per atom."]}, "run_times": {"this_property": ["Our DFT code, r²SCAN single point (12 atoms, 864 k-points): 15 s on 4 vCPUs (AMD EPYC).", "Our DFT code, r²SCAN single point, 16 runs: from 22 s (12 atoms, 864 k-points) to 65 s (24 atoms, 432 k-points) on 16 vCPUs (AMD EPYC), summing to 13 min.", "phonopy, phonon spectrum and thermal properties from given force constants (12 atoms): 2 s on 4 vCPUs (AMD EPYC).", "phonopy, phonon density of states from given force constants (12 atoms): 1 s on 4 vCPUs (AMD EPYC).", "Together these used 3.4 vCPU-hours."]}}